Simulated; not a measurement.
{"formula": "MgCrO4·11H2O", "space_group": "P-1", "property": "electric field gradients and quadrupole couplings", "method": {"name": "r²SCAN+rVV10", "program": "dft", "known_error": "In our tests on 74 crystals, 83 quadrupole couplings of various elements lay typically 10% from the measured ones, and within 25% four times in five, though small ones can be far off."}, "notes": ["The gradients are for atoms at rest. Vzz is the tensor's principal value of largest size. A coupling is the size of eQVzz/h, for the isotope's tabulated quadrupole moment Q (Stone, IAEA, INDC(NDS)-0833, 2021). A site's number counts its element's sites in the structure's order.", "Our tests had no ²H. Where water or a CH₃, NH₃ or NH₄ group turns, a measured coupling is an average, and can be far smaller.", "The remaining notes are on the crystal's structure and ground state.", "In a chromate or an alkali metal's vanadate, the gap in r²SCAN+rVV10 can be too wide, as four were by 15 to 23% in our tests."], "caution": "Some of these results are doubtful; see the notes after them.", "structure": {"cell": {"a": 6.684, "b": 6.772, "c": 17.259, "alpha": 89.45, "beta": 89.57, "gamma": 63.06}, "sites": [["Mg", "1a", 0, 0, 0], ["Mg", "1b", 0, 0, 0.5], ["Cr", "2i", 0.4106, 0.3263, 0.2039], ["O", "2i", 0.0096, 0.0782, 0.7559], ["O", "2i", 0.0186, 0.267, 0.9501], ["O", "2i", 0.0444, 0.1087, 0.1067], ["O", "2i", 0.1401, 0.8967, 0.3924], ["O", "2i", 0.1559, 0.5561, 0.6828], ["O", "2i", 0.2176, 0.1307, 0.5137], ["O", "2i", 0.2114, 0.4697, 0.267], ["O", "2i", 0.2369, 0.701, 0.5466], ["O", "2i", 0.3042, 0.3445, 0.1177], ["O", "2i", 0.3298, 0.3963, 0.4226], ["O", "2i", 0.3443, 0.8214, 0.994], ["O", "2i", 0.3923, 0.2452, 0.8811], ["O", "2i", 0.404, 0.5804, 0.7987], ["O", "2i", 0.4469, 0.1479, 0.6375], ["O", "2i", 0.4632, 0.937, 0.7696], ["H", "2i", 0.0154, 0.5615, 0.7031], ["H", "2i", 0.0411, 0.0428, 0.157], ["H", "2i", 0.0623, 0.7595, 0.2437], ["H", "2i", 0.0673, 0.9251, 0.3416], ["H", "2i", 0.1081, 0.597, 0.0671], ["H", "2i", 0.1256, 0.1961, 0.1115], ["H", "2i", 0.1527, 0.2659, 0.926], ["H", "2i", 0.1709, 0.031, 0.7614], ["H", "2i", 0.1885, 0.6557, 0.5948], ["H", "2i", 0.2551, 0.2156, 0.4751], ["H", "2i", 0.2596, 0.5326, 0.4525], ["H", "2i", 0.2313, 0.5857, 0.7267], ["H", "2i", 0.2855, 0.438, 0.3685], ["H", "2i", 0.3063, 0.1224, 0.56], ["H", "2i", 0.2929, 0.879, 0.3825], ["H", "2i", 0.341, 0.2977, 0.6555], ["H", "2i", 0.3892, 0.3753, 0.8544], ["H", "2i", 0.3904, 0.6787, 0.5575], ["H", "2i", 0.4337, 0.8088, 0.0405], ["H", "2i", 0.4338, 0.1307, 0.8414], ["H", "2i", 0.4516, 0.7585, 0.9521], ["H", "2i", 0.4654, 0.0521, 0.6829]], "relaxed_in": "r²SCAN+rVV10", "starting_structure": "a measured one from the Crystallography Open Database"}, "values": {"sites": {"Mg1": {"Vzz_1e21_V_per_m2": 0.3, "asymmetry": 0.54, "Vzz_axis": "at 86° to its shortest bond (to O)", "isotope": "25Mg", "quadrupole_coupling_size_MHz": 1.44, "highest_NQR_line_MHz": 0.41}, "Mg2": {"Vzz_1e21_V_per_m2": 0.44, "asymmetry": 1.0, "isotope": "25Mg", "quadrupole_coupling_size_MHz": 2.13, "highest_NQR_line_MHz": 0.565}, "Cr": {"Vzz_1e21_V_per_m2": 0.84, "asymmetry": 0.3, "isotope": "53Cr", "quadrupole_coupling_size_MHz": 3.05, "highest_NQR_line_MHz": 1.55}, "O1": {"Vzz_1e21_V_per_m2": -12.3, "asymmetry": 0.9, "isotope": "17O", "quadrupole_coupling_size_MHz": 7.63, "highest_NQR_line_MHz": 2.05}, "O2": {"Vzz_1e21_V_per_m2": -14.0, "asymmetry": 0.74, "isotope": "17O", "quadrupole_coupling_size_MHz": 8.68, "highest_NQR_line_MHz": 2.4}, "O3": {"Vzz_1e21_V_per_m2": -14.6, "asymmetry": 0.75, "isotope": "17O", "quadrupole_coupling_size_MHz": 9.05, "highest_NQR_line_MHz": 2.49}, "O4": {"Vzz_1e21_V_per_m2": -13.3, "asymmetry": 0.74, "isotope": "17O", "quadrupole_coupling_size_MHz": 8.21, "highest_NQR_line_MHz": 2.27}, "O5": {"Vzz_1e21_V_per_m2": -12.4, "asymmetry": 0.8, "isotope": "17O", "quadrupole_coupling_size_MHz": 7.7, "highest_NQR_line_MHz": 2.1}, "O6": {"Vzz_1e21_V_per_m2": -13.7, "asymmetry": 0.73, "isotope": "17O", "quadrupole_coupling_size_MHz": 8.46, "highest_NQR_line_MHz": 2.34}, "O7": {"Vzz_1e21_V_per_m2": 3.52, "asymmetry": 0.43, "isotope": "17O", "quadrupole_coupling_size_MHz": 2.18, "highest_NQR_line_MHz": 0.633}, "O8": {"Vzz_1e21_V_per_m2": -12.4, "asymmetry": 0.78, "isotope": "17O", "quadrupole_coupling_size_MHz": 7.7, "highest_NQR_line_MHz": 2.11}, "O9": {"Vzz_1e21_V_per_m2": 2.91, "asymmetry": 0.13, "isotope": "17O", "quadrupole_coupling_size_MHz": 1.8, "highest_NQR_line_MHz": 0.538}, "O10": {"Vzz_1e21_V_per_m2": -12.6, "asymmetry": 0.89, "isotope": "17O", "quadrupole_coupling_size_MHz": 7.78, "highest_NQR_line_MHz": 2.1}, "O11": {"Vzz_1e21_V_per_m2": -14.2, "asymmetry": 0.74, "isotope": "17O", "quadrupole_coupling_size_MHz": 8.77, "highest_NQR_line_MHz": 2.42}, "O12": {"Vzz_1e21_V_per_m2": -12.7, "asymmetry": 0.83, "isotope": "17O", "quadrupole_coupling_size_MHz": 7.83, "highest_NQR_line_MHz": 2.13}, "O13": {"Vzz_1e21_V_per_m2": 3.36, "asymmetry": 0.32, "isotope": "17O", "quadrupole_coupling_size_MHz": 2.08, "highest_NQR_line_MHz": 0.611}, "O14": {"Vzz_1e21_V_per_m2": -11.4, "asymmetry": 0.89, "isotope": "17O", "quadrupole_coupling_size_MHz": 7.06, "highest_NQR_line_MHz": 1.9}, "O15": {"Vzz_1e21_V_per_m2": 3.57, "asymmetry": 0.3, "isotope": "17O", "quadrupole_coupling_size_MHz": 2.21, "highest_NQR_line_MHz": 0.652}, "H1": {"Vzz_1e21_V_per_m2": 3.29, "asymmetry": 0.12, "isotope": "2H", "quadrupole_coupling_size_MHz": 0.228, "highest_NQR_line_MHz": 0.178}, "H2": {"Vzz_1e21_V_per_m2": 3.48, "asymmetry": 0.14, "isotope": "2H", "quadrupole_coupling_size_MHz": 0.24, "highest_NQR_line_MHz": 0.188}, "H3": {"Vzz_1e21_V_per_m2": 3.49, "asymmetry": 0.11, "isotope": "2H", "quadrupole_coupling_size_MHz": 0.241, "highest_NQR_line_MHz": 0.187}, "H4": {"Vzz_1e21_V_per_m2": 3.36, "asymmetry": 0.13, "isotope": "2H", "quadrupole_coupling_size_MHz": 0.232, "highest_NQR_line_MHz": 0.182}, "H5": {"Vzz_1e21_V_per_m2": 3.79, "asymmetry": 0.12, "isotope": "2H", "quadrupole_coupling_size_MHz": 0.262, "highest_NQR_line_MHz": 0.205}, "H6": {"Vzz_1e21_V_per_m2": 3.8, "asymmetry": 0.13, "isotope": "2H", "quadrupole_coupling_size_MHz": 0.262, "highest_NQR_line_MHz": 0.205}, "H7": {"Vzz_1e21_V_per_m2": 3.28, "asymmetry": 0.15, "isotope": "2H", "quadrupole_coupling_size_MHz": 0.227, "highest_NQR_line_MHz": 0.179}, "H8": {"Vzz_1e21_V_per_m2": 3.45, "asymmetry": 0.11, "isotope": "2H", "quadrupole_coupling_size_MHz": 0.238, "highest_NQR_line_MHz": 0.185}, "H9": {"Vzz_1e21_V_per_m2": 3.17, "asymmetry": 0.14, "isotope": "2H", "quadrupole_coupling_size_MHz": 0.219, "highest_NQR_line_MHz": 0.172}, "H10": {"Vzz_1e21_V_per_m2": 3.42, "asymmetry": 0.14, "isotope": "2H", "quadrupole_coupling_size_MHz": 0.236, "highest_NQR_line_MHz": 0.186}, "H11": {"Vzz_1e21_V_per_m2": 3.71, "asymmetry": 0.08, "isotope": "2H", "quadrupole_coupling_size_MHz": 0.257, "highest_NQR_line_MHz": 0.198}, "H12": {"Vzz_1e21_V_per_m2": 3.29, "asymmetry": 0.12, "isotope": "2H", "quadrupole_coupling_size_MHz": 0.227, "highest_NQR_line_MHz": 0.177}, "H13": {"Vzz_1e21_V_per_m2": 3.49, "asymmetry": 0.1, "isotope": "2H", "quadrupole_coupling_size_MHz": 0.241, "highest_NQR_line_MHz": 0.187}, "H14": {"Vzz_1e21_V_per_m2": 3.17, "asymmetry": 0.15, "isotope": "2H", "quadrupole_coupling_size_MHz": 0.219, "highest_NQR_line_MHz": 0.173}, "H15": {"Vzz_1e21_V_per_m2": 3.1, "asymmetry": 0.14, "isotope": "2H", "quadrupole_coupling_size_MHz": 0.214, "highest_NQR_line_MHz": 0.168}, "H16": {"Vzz_1e21_V_per_m2": 3.04, "asymmetry": 0.12, "isotope": "2H", "quadrupole_coupling_size_MHz": 0.21, "highest_NQR_line_MHz": 0.164}, "H17": {"Vzz_1e21_V_per_m2": 3.41, "asymmetry": 0.11, "isotope": "2H", "quadrupole_coupling_size_MHz": 0.236, "highest_NQR_line_MHz": 0.184}, "H18": {"Vzz_1e21_V_per_m2": 3.16, "asymmetry": 0.12, "isotope": "2H", "quadrupole_coupling_size_MHz": 0.218, "highest_NQR_line_MHz": 0.17}, "H19": {"Vzz_1e21_V_per_m2": 3.23, "asymmetry": 0.15, "isotope": "2H", "quadrupole_coupling_size_MHz": 0.224, "highest_NQR_line_MHz": 0.176}, "H20": {"Vzz_1e21_V_per_m2": 3.47, "asymmetry": 0.12, "isotope": "2H", "quadrupole_coupling_size_MHz": 0.24, "highest_NQR_line_MHz": 0.187}, "H21": {"Vzz_1e21_V_per_m2": 3.88, "asymmetry": 0.13, "isotope": "2H", "quadrupole_coupling_size_MHz": 0.268, "highest_NQR_line_MHz": 0.21}, "H22": {"Vzz_1e21_V_per_m2": 3.31, "asymmetry": 0.11, "isotope": "2H", "quadrupole_coupling_size_MHz": 0.229, "highest_NQR_line_MHz": 0.178}}}, "ground_state": {"method": "r²SCAN+rVV10", "program": "dft", "energy_above_hull_meV_per_atom": 3, "magnetic_order": "none"}, "notes_on_the_results": {"notes": ["Where the asymmetry is near 1, Vzz's sign and axis say little."]}, "run_times": {"this_property": ["r²SCAN+rVV10 single point with electric field gradients (78 atoms, 72 k-points): 70 s on 16 vCPUs (Intel Xeon)."]}}